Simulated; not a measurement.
{"formula": "Zr2O(AsO4)2", "space_group": "C2/m", "property": "surface energy and band edges", "of": {"face": "(1 0 0)", "termination": "ZrO3, with O at 0.74 Å beneath it as cut"}, "method": {"name": "r²SCAN on a slab, with HSE06 for the band edges that are marked so", "program": "dft", "known_error": "In our tests on ten faces, ionisation energies were on average 0.4 eV off in HSE06 and 0.8 in r²SCAN, and up to 1.1 and 1.7 too low (MgO), and seven faces' affinities 0.3 and 0.4 eV off on average, and up to 0.9 and 1.2; the surface energy is untested."}, "notes": ["The band edges are the crystal's own, and leave out the face's states in the gap.", "The cut breaks 8.4 Zr–O (2.15 to 2.33 Å) bonds per nm², for the two new faces together.", "The slab is bare and stoichiometric. A learned potential (PET-OMat) chose its cut and starting positions, from which r²SCAN relaxed it, with its middle held. A reconstruction may have been missed.", "The remaining notes are on the crystal's structure and ground state.", "The gap in r²SCAN is typically 20 to 30% too narrow, by our tests."], "caution": "Some of these results are doubtful; see the notes after them.", "structure": {"cell": {"a": 14.041, "b": 6.864, "c": 10.437, "beta": 132.33}, "sites": [["Zr", "4i", 0.0447, 0, 0.3599], ["Zr", "4i", 0.1502, 0, 0.0946], ["As", "4i", 0.25, 0, 0.8375], ["As", "4i", 0.373, 0, 0.5437], ["O", "4i", 0.042, 0, 0.1564], ["O", "4i", 0.1115, 0, 0.6247], ["O", "4i", 0.168, 0, 0.9055], ["O", "4i", 0.2446, 0, 0.5265], ["O", "4i", 0.3221, 0, 0.3444], ["O", "8j", 0.0377, 0.3003, 0.3509], ["O", "8j", 0.1608, 0.3019, 0.0969]], "relaxed_in": "r²SCAN", "starting_structure": "a guess, made by putting other elements into another crystal's structure, and relaxing or resizing it with learned potentials", "slab": {"atoms": 78, "thickness_A": 15.6, "surface_cell": {"a": 6.86, "b": 10.44, "gamma": 90.0}}}, "values": {"surface_energy_J_per_m2": 0.53, "ionisation_energy_eV": 7.57, "electron_affinity_eV": 2.43, "ionisation_energy_hse06_eV": 8.38, "electron_affinity_hse06_eV": 2.02, "gap_at_face_eV": 4.77, "filled_surface_states_above_valence_top_eV": 0.37, "tensile_surface_stress_averaged_over_directions_N_per_m": 1.0, "outer_atoms_move_out_from_slab_middle_A": {"Zr": -0.23, "O": {"least": -0.06, "greatest": 0.04}}}, "ground_state": {"method": "r²SCAN", "program": "dft", "energy_above_hull_meV_per_atom": 0, "magnetic_order": "none"}, "notes_on_the_results": {"notes": ["The surface energy isn't converged with thickness: a thinner slab gives 0.6 J/m².", "The surface stress isn't converged with thickness: a thinner slab gives 1.3 N/m.", "The remaining notes are on the crystal's structure and ground state.", "Learned potentials relaxed some other structures of this formula and put them higher, and DFT didn't calculate them, so one may still be lower."]}, "run_times": {"this_property": ["The learned potential PET-OMat, first guess at the structure, which DFT may not use (26 atoms): 8 s on 4 vCPUs (AMD EPYC).", "The learned potential PET-OMat, screening and relaxations of candidate slabs, 4 runs: from 2.2 min (at most 128 atoms, 1 face) to 16 min (at most 128 atoms, 13 faces) on 16 vCPUs (AMD EPYC), summing to 27 min.", "r²SCAN relaxation in a fixed cell, 6 runs (cell with vacuum): from 19 s (52 atoms, 9 k-points, 9 steps) to 41 s (52 atoms, 9 k-points, 6 steps) on 16 vCPUs, summing to 2.9 min.", "r²SCAN single point, 6 runs (cell with vacuum): from 8 s (52 atoms, 9 k-points) to 56 s (78 atoms, 9 k-points) on 16 vCPUs, summing to 2.1 min.", "r²SCAN single point, 6 runs: from 21 s (26 atoms, 30 k-points) to 69 s (52 atoms, 4 k-points, cell with vacuum) on 4 vCPUs (Intel Xeon), summing to 3.8 min.", "r²SCAN single point with band energies, 3 runs (78 atoms, cell with vacuum): from 28 s (9 k-points, bands at 13 k-points) to 2.5 min (6 k-points, bands at 14 k-points) on 16 vCPUs, summing to 3.6 min.", "r²SCAN single point with band energies, 2 runs (26 atoms, bands at 1 k-point): 16 s (18 k-points) and 18 s (3×3×3 k-mesh) on 4 vCPUs (Intel Xeon).", "HSE06 single point with band energies (26 atoms, 18 k-points, bands at 3 k-points): 21 s on 16 vCPUs (AMD EPYC).", "HSE06 single point, 3 runs (52 atoms, 4 k-points, cell with vacuum): 38 to 59 s each on 16 vCPUs (AMD EPYC), summing to 2.4 min.", "Together these used 10 vCPU-hours.", "These runs were for 3 cuts of its faces together."]}}